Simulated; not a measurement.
{"material": "amorphous Ge₉Se₇₅S₁₆", "nominal_atomic_percent": {"Ge": 9.0, "S": 16.0, "Se": 75.0}, "how_its_cells_were_made": "A learned potential (a NEP) cooled 6 melts of about 100 atoms (starting temperature 1200 K) at 0.7 K/ps, under 0.3 GPa, and another, PET-MAD, annealed them. VASP, in r²SCAN+rVV10 without spin, then relaxed each glass's atoms and volume at 0 K. The melts were cooled under a load, which was chosen to bring six trial glasses near their measured densities. So fast a quench leaves more disorder than a real glass has, and the composition may really crystallise or unmix.", "cells": 6, "density": {"method": "The volume that VASP's r²SCAN+rVV10 gave after the learned potential's quench.", "known_error": "It was about 4% under the measured density in 32 chalcogenide glasses and films.", "g_per_cm3": 3.89}, "thermal_conductivity": {"method": "Calculated by the harmonic theory of Allen and Feldman, in r²SCAN+rVV10 without spin, by our plane-wave PAW DFT code. That relaxed each cell's atoms again at its volume, to 0.003 eV/Å, and found its force constants by perturbation theory, at 300 eV and Γ. They were interpolated to 4×4×4 wavevectors, with the long-ranged forces of the Born charges. A mode's diffusivity sums its couplings to the others by the heat flux, and we gave that sum's delta function a Gaussian's standard deviation of 0.38 to 0.39 meV, which is four spacings of the lower half of the modes. The modes have Bose–Einstein statistics, and the structure is frozen at every temperature. Anharmonicity, the long free paths of sound waves, any electrons' heat and a film's interfaces are left out.", "known_error": "It usually reads low, and it failed its check on changes. For about 35 chalcogenide glasses and films at room temperature, it gave a median of about 0.75 of the measured value, and 0.6 to 1.15 for eight in ten. Most bulk selenides read about 0.7, as did Ge₂Sb₂Te₅, the best-measured film, while one laboratory's films and two Te-rich glasses mostly read high. It followed the changes among bulk Ge–Ga–Se glasses, but among like tellurides it did worse than assuming none. Other temperatures are unchecked, and many such glasses soften or crystallise below 600 K.", "numerical_tests": "In tests on about ten chalcogenide cells, another k-point moved the value at 300 K by up to 4%, and the recommended 500 eV by about 1% at most. Leaving out the Born charges' forces lowered it by 2 to 6%. VASP's force constants, with our own sum, gave 7% more in one cell. Twice the atoms moved GeSe₂'s by −1 ± 3%.", "cautions": ["Some of these results are doubtful; see the notes after them."], "at_300_k_w_per_m_k": 0.129, "its_standard_error_over_the_cells": 0.003, "by_cell_at_300_k_w_per_m_k": {"1": 0.131, "2": 0.115, "3": 0.135, "4": 0.132, "5": 0.128, "6": 0.133}, "thermal_diffusivity_at_300_k_mm2_per_s": 0.1, "by_temperature_w_per_m_k": {"100 K": 0.12, "150 K": 0.125, "200 K": 0.127, "250 K": 0.128, "300 K": 0.129, "400 K": 0.13, "500 K": 0.13, "600 K": 0.13}, "notes_on_the_results": {"cautions": ["In cell 3, some interpolated modes away from Γ are imaginary, and are left out."]}}, "minimum_thermal_conductivity": {"method": "Cahill and Pohl's formula, for comparison, with the speeds of sound from Voigt's averages of VASP's r²SCAN+rVV10 elastic constants. For those a learned potential proposed how the ions follow a strain.", "known_error": "It reads high. For about 35 chalcogenides, the value at 300 K was a median 1.3 times the measured one, and 1.1 to 2.1 for eight in ten. Such cells' Young's moduli average about 14% under the measured ones, so the speeds are probably a little low.", "longitudinal_and_transverse_speeds_km_per_s": [2.07, 1.1], "at_300_k_w_per_m_k": 0.24, "at_high_temperature_w_per_m_k": 0.25}, "thermodynamics": {"method": "Our harmonic sums over the same r²SCAN+rVV10 modes of our DFT code, at constant volume.", "known_error": "They weren't checked against measurements. They leave out anharmonicity, expansion, the glass transition and the configurational entropy.", "heat_capacity_j_per_g_k": {"100 K": 0.237, "150 K": 0.284, "200 K": 0.308, "250 K": 0.322, "300 K": 0.33, "400 K": 0.339, "500 K": 0.343, "600 K": 0.346}, "vibrational_entropy_at_300_k_j_per_k_and_mole_of_atoms": 41.6, "zero_point_energy_mev_per_atom": 28.4}, "vibrations": {"method": "Our sums over the same harmonic r²SCAN+rVV10 modes and Allen–Feldman diffusivities of our DFT code, with the cells pooled. A participation ratio is 1 where all atoms share a mode's energy equally.", "known_error": "They weren't checked against measurements. In four cells of various glasses, VASP's wavenumbers agreed within about 5 cm⁻¹ (root mean square). So small a cell describes the lowest band poorly, and overstates a localised mode's participation ratio.", "columns": ["per cent of the modes", "their mean diffusivity in mm²/s", "per cent of the conductivity at 300 K", "their mean participation ratio at Γ", "per cent of the infrared intensity at Γ, by the Born charges of every cell"], "by_wavenumber_per_cm": {"0 to 50": [19.8, 0.258, 54.1, 0.44, 1.3], "50 to 100": [23.3, 0.133, 32.6, 0.41, 4.7], "100 to 150": [16.2, 0.057, 9.6, 0.28, 6.5], "150 to 200": [5.3, 0.011, 0.6, 0.08, 3.8], "200 to 250": [11.6, 0.011, 1.3, 0.1, 16.1], "250 to 300": [13.0, 0.012, 1.5, 0.09, 31.0], "300 to 350": [4.7, 0.004, 0.2, 0.03, 14.8], "350 to 400": [5.0, 0.005, 0.2, 0.03, 20.0], "400 to 450": [0.6, 0.0, 0.0, 0.02, 1.5], "450 to 500": [0.4, 0.0, 0.0, 0.02, 0.4]}}, "dielectric_response": {"method": "Perturbation theory in r²SCAN+rVV10 by our DFT code, on one shifted k-point, with the ions' part from the harmonic modes at Γ. One soft mode can dominate that part in a cell, so these are medians over every cell.", "known_error": "These weren't checked against measurements, and defect levels in a quenched cell's gap can inflate them. In 99 chalcogenide cells the electronic constant was a median 6% above that of a method in VASP, and the static one 9%.", "electronic_dielectric_constant": 6.72, "static_dielectric_constant": 8.1, "mean_born_charges_e": {"Ge": 2.43, "S": -0.65, "Se": -0.16}}, "run_times": ["r²SCAN+rVV10 relaxation, perturbation theory with a field and Allen–Feldman sums in our DFT code, 6 runs (100 atoms): 930 to 1,513 s each on 16 vCPUs (AMD EPYC, Intel Xeon)."]}